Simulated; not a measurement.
{"formula": "BaAg2SiTe2S2", "space_group": "C2", "property": "relaxed structure and formation energy", "method": {"name": "r²SCAN+rVV10", "program": "dft"}, "notes": ["A learned potential took the relaxation's first steps, and DFT finished it. No distortion of lower symmetry was looked for, except any that an order of spins or orbitals brings, so the crystal may be unstable against one.", "The values with spin–orbit coupling rest on a further run, with no atom moved. All the others leave it out.", "The hull is built from a list of measured and predicted phases of these elements, in the same method. Most of those were relaxed by a learned potential and then loosely by DFT, which in a few left the potential's cell as it was.", "In our tests the cohesive energies of 22 transition metals missed by 0.4 eV per atom on average, and a compound carries its elements' errors in proportion.", "A label such as Ag1 counts that element's sites, in the structure's order.", "The formation energy is relative to fcc Ag, bcc Ba, diamond Si, trigonal Te and orthorhombic S₈.", "Our list of phases has no other structure of this formula, so none was compared.", "r²SCAN+rVV10 puts Cu's and Ag's filled d levels too high, so such a compound's gap is typically 0.6 to 1.1 eV too narrow, and can close."], "values": {"formation_energy_eV_per_atom": -0.822, "energy_above_hull_meV_per_atom": 72, "cohesive_energy_eV_per_atom": 3.89, "band_gap_eV": 1.0, "gap_is_direct": true, "least_direct_gap_eV": 1.0, "density_g_per_cm3": 5.45, "volume_Å3_per_atom": 26.67, "magnetic_order": "none", "formation_energy_with_spin_orbit_eV_per_atom": -0.817, "band_gap_with_spin_orbit_eV": 0.99, "least_direct_gap_with_spin_orbit_eV": 0.99, "dimensions_of_bonding": 3, "is_polar": true, "nearest_neighbours_Å": {"Si–S": 2.11, "Si–Te": 2.53, "Ag–Te": 2.68, "Ag–S": 2.7, "Ba–S": 3.28}, "neighbours": {"Ag1": "2 S at 2.70 Å, 1 Ag at 2.93 Å and 4 Te (2 at 2.94 and 2 at 3.51 Å)", "Ag2": "2 Te at 2.68 Å, 1 Ag at 2.93 Å and 2 S at 3.00 Å [AgTe₂S₂, with angles of 93, 95, 142 and 155°]", "Ba": "4 S (2 at 3.28 and 2 at 3.32 Å) and 4 Te (2 at 3.52 and 2 at 3.60 Å) [BaS₄Te₄ triangular dodecahedron]", "Si": "2 S at 2.11 Å (114° apart) and 2 Te at 2.53 Å [SiS₂Te₂ tetrahedron, angles 107 to 114°]", "Te": "1 Si at 2.53 Å, 3 Ag (1 at 2.68, 1 at 2.94 and 1 at 3.51 Å) and 2 Ba at 3.52 and 3.60 Å", "S": "1 Si at 2.11 Å, 2 Ag at 2.70 and 3.00 Å and 2 Ba at 3.28 and 3.32 Å"}, "shortest_distances_of_other_pairs_Å": {"Ag–Si": 3.72, "Ag–Ba": 3.78, "Ba–Si": 3.91}, "lowest_mixture_of_other_formulas": [{"formula": "Ba2SiTe2S2", "space_group": "P2_1/m", "share_of_atoms": 0.328, "formation_energy_eV_per_atom": -1.634, "structure_is_from": "OQMD"}, {"formula": "BaSi2S5", "space_group": "Fd-3m", "share_of_atoms": 0.25, "formation_energy_eV_per_atom": -1.289, "structure_is_by_analogy": true}, {"formula": "Ag8SiTe6", "space_group": "Pmn2_1", "share_of_atoms": 0.234, "formation_energy_eV_per_atom": -0.085, "structure_is_from": "Alexandria"}, {"formula": "Ag2Te", "space_group": "P2_1/c", "share_of_atoms": 0.188, "formation_energy_eV_per_atom": -0.081, "structure_is_from": "the Materials Project"}], "energy_above_that_mixture_meV_per_atom": 72}, "structure": {"cell": {"a": 9.589, "b": 8.264, "c": 7.206, "beta": 131.65}, "sites": [["Ag", "2a", 0, 0, 0], ["Ag", "2a", 0, 0.3542, 0], ["Ba", "2b", 0, 0.6373, 0.5], ["Si", "2b", 0, 0.1102, 0.5], ["Te", "4c", 0.2089, 0.2832, 0.887], ["S", "4c", 0.1774, 0.9712, 0.4855]], "relaxed_in": "r²SCAN+rVV10", "before_relaxation": {"source": "a calculated one from the Open Quantum Materials Database", "space_group": "C2", "cell": {"a": 9.92, "b": 8.452, "c": 7.183, "beta": 130.69}, "sites": [["Ag", "2a", 0, 0, 0], ["Ag", "2a", 0, 0.3609, 0], ["Ba", "2b", 0, 0.6635, 0.5], ["Si", "2b", 0, 0.1328, 0.5], ["Te", "4c", 0.2002, 0.31, 0.8783], ["S", "4c", 0.1656, 0.9957, 0.4707]]}}, "notes_on_the_results": {"notes": ["Through its 4 Te and 2 S, Ag1 shares faces with 2 Ba, edges with 1 Ag, 2 Ba and 2 Si, and corners with 8 Ag (Ag–Te/S–Ag 123 to 158°), 2 Ba and 2 Si. Through its 2 Te and 2 S, Ag2 shares edges with 1 Ag and 4 Ba, and corners with 4 Ag (Ag–Te/S–Ag 123 to 151°) and 4 Si. Through its 4 Te and 4 S, Ba shares faces with 2 Ag, edges with 6 Ag and 2 Si, and corners with 2 Ag, 8 Ba and 4 Si. Through its 2 Te and 2 S, Si shares edges with 2 Ag and 2 Ba, and corners with 6 Ag and 4 Ba.", "No moments survive from a start with parallel spins.", "The band gap is direct, at the zone-boundary point k = (0, 1, 0). Here k is in the reciprocal axes of the conventional cell."], "on_the_method": {"known_error": "On compounds with a large volume per atom in our tests, it missed measured formation enthalpies by 0.06 eV per atom and volumes by 1.7% on average. Its competing phases and elements may have used any of our builds. Put on one zero, their energies agreed within 0.13 meV per atom in nine of ten, but about one magnetic run in fifty ended in another state."}}, "run_times": {"relaxation_and_ground_state": ["The learned potential PET-MAD, first guess at the structure, which DFT may not use (8 atoms): 11 s on 4 vCPUs (AMD EPYC).", "r²SCAN+rVV10 single point, 3 runs (8 atoms): from 8 s (32 k-points) to 24 s (180 k-points) on 4 vCPUs (AMD EPYC), summing to 50 s.", "r²SCAN+rVV10 relaxation (8 atoms, 45 k-points, 8 steps): 31 s on 4 vCPUs (AMD EPYC).", "r²SCAN+rVV10 single point with band energies (8 atoms, 60 k-points, bands at 96 k-points): 9 s on 16 vCPUs (AMD EPYC).", "r²SCAN+rVV10 single point with band energies (8 atoms, 60 k-points, bands at 5 k-points): 11 s on 4 vCPUs (AMD EPYC).", "r²SCAN+rVV10+SOC single point with band energies (8 atoms, 32 k-points, bands at 11 k-points): 10 s on 16 vCPUs (AMD EPYC).", "Together these used 12 vCPU-minutes."]}}